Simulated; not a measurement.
{"formula": "BaCu5Ga2", "space_group": "Immm", "property": "relaxed structure and formation energy", "method": {"name": "r²SCAN", "program": "dft", "known_error": "On alloys and other crystals with few anions or none in our tests, it missed measured formation enthalpies by 0.05 eV per atom and volumes by 1.5% on average. Its competing phases and elements may have used any of our builds. Put on one zero, their energies agreed within 0.13 meV per atom in nine of ten, but about one magnetic run in fifty ended in another state."}, "notes": ["A learned potential took the relaxation's first steps, and DFT finished it. No distortion of lower symmetry was looked for, except any that an order of spins or orbitals brings, so the crystal may be unstable against one.", "The hull is built from a list of measured and predicted phases of these elements, in the same method. Most of those were relaxed by a learned potential and then loosely by DFT, which in a few left the potential's cell as it was.", "In our tests the cohesive energies of 22 transition metals missed by 0.4 eV per atom on average, and a compound carries its elements' errors in proportion.", "The states at the Fermi level are averaged over about 0.1 eV.", "A label such as Cu1 counts that element's sites, in the structure's order.", "The formation energy is relative to bcc Ba, fcc Cu and α-Ga.", "Our list of phases has no other structure of this formula, so none was compared."], "values": {"formation_energy_eV_per_atom": -0.039, "energy_above_hull_meV_per_atom": 178, "cohesive_energy_eV_per_atom": 3.44, "band_gap_eV": 0.0, "states_at_fermi_level_per_eV_per_atom": 0.45, "unenhanced_sommerfeld_coefficient_mJ_per_K2_per_mol_of_atoms": 1.05, "density_g_per_cm3": 7.18, "volume_Å3_per_atom": 17.18, "magnetic_order": "none", "dimensions_of_bonding": 3, "is_polar": false, "nearest_neighbours_Å": {"Cu–Cu": 2.37, "Cu–Ga": 2.39, "Ba–Cu": 3.28}, "neighbours": {"Ba": "10 Cu (8 at 3.28 and 2 at 3.37 Å) and 4 Ga at 3.30 Å", "Cu1": "2 Ga at 2.39 Å (180° apart), 8 Cu at 2.72 Å and 2 Ba at 3.37 Å [cuboctahedron]", "Cu2": "4 Cu (1 at 2.37, 1 at 2.70 and 2 at 2.72 Å), 3 Ga (1 at 2.51 and 2 at 2.59 Å) and 2 Ba at 3.28 Å [2 more Cu at 3.23 Å]", "Ga": "7 Cu (1 at 2.39, 2 at 2.51 and 4 at 2.59 Å) and 2 Ba at 3.30 Å"}, "shortest_distances_of_other_pairs_Å": {"Ga–Ga": 3.95}, "lowest_mixture_of_other_formulas": [{"formula": "Cu", "share_of_atoms": 0.625}, {"formula": "BaGa2", "space_group": "P6/mmm", "share_of_atoms": 0.375, "formation_energy_eV_per_atom": -0.577, "structure_is_from": "the Materials Project"}], "energy_above_that_mixture_meV_per_atom": 178}, "structure": {"cell": {"a": 4.094, "b": 6.742, "c": 9.961}, "sites": [["Ba", "2a", 0, 0, 0], ["Cu", "2d", 0.5, 0, 0.5], ["Cu", "8l", 0, 0.1758, 0.3646], ["Ga", "4j", 0.5, 0, 0.2596]], "relaxed_in": "r²SCAN", "before_relaxation": {"source": "a calculated one from the Alexandria database", "space_group": "Immm", "cell": {"a": 4.129, "b": 6.794, "c": 10.155}, "sites": [["Ba", "2a", 0, 0, 0], ["Cu", "2d", 0.5, 0, 0.5], ["Cu", "8l", 0, 0.1771, 0.3661], ["Ga", "4j", 0.5, 0, 0.2596]]}}, "notes_on_the_results": {"notes": ["No lower state came from starting with parallel spins."]}, "run_times": {"relaxation_and_ground_state": ["The learned potential PET-MAD, first guess at the structure, which DFT may not use (8 atoms): 19 s on 4 vCPUs (AMD EPYC).", "r²SCAN single point, 5 runs (8 atoms): from 11 s (72 k-points, spin-polarised) to 22 s (640 k-points) on 4 vCPUs (Intel Xeon), summing to 78 s.", "r²SCAN relaxation, 2 runs (8 atoms): 20 s (288 k-points, 7 steps) and 22 s (640 k-points, 5 steps) on 16 vCPUs (Intel Xeon).", "r²SCAN single point with band energies (8 atoms, 320 k-points, bands at 268 k-points): 24 s on 16 vCPUs (Intel Xeon).", "Together these used 24 vCPU-minutes."]}}